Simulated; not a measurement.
{"formula": "Hf5PdZn4", "space_group": "P4/mmm", "property": "plasma frequency and Fermi velocity", "method": {"name": "r²SCAN", "program": "The DFT code and BoltzTraP2 26.3.1", "known_error": "In our tests on 28 metals, its plasma frequencies missed the measured ones by 13% in the median and were mostly too high, most of all in the magnets Fe and FeSn, at 1.7 and 2.6 times the measured."}, "notes": ["BoltzTraP2 interpolated the bands from 7380 irreducible k-points. The sums over the Fermi surface are at 300 K, without spin–orbit coupling. The plasma frequency is Drude's, unscreened. All electrons are taken to have one mean free path λ, which isn't calculated. Correlations that make electrons heavier are left out.", "These are the figures of the magnetic order that is given, and can change much with that order."], "caution": "The crystal's structure or ground state is in some doubt; see the notes after the results.", "values": {"plasma_frequency_eV": 2.49, "rms_fermi_velocity_1e5_m_per_s": 3.3, "resistivity_times_mean_free_path_1e-16_ohm_m2": 29.4, "lowest_plasma_frequency_eV": 1.46, "highest_plasma_frequency_eV": 2.87, "resistivity_times_mean_free_path_along_best_axis_1e-16_ohm_m2": 22.6, "resistivity_times_mean_free_path_along_worst_axis_1e-16_ohm_m2": 73.2}, "structure": {"cell": {"a": 3.295, "c": 16.341}, "sites": [["Hf", "1a", 0, 0, 0], ["Hf", "2g", 0, 0, 0.1991], ["Hf", "2g", 0, 0, 0.399], ["Pd", "1d", 0.5, 0.5, 0.5], ["Zn", "2h", 0.5, 0.5, 0.0996], ["Zn", "2h", 0.5, 0.5, 0.2981]], "relaxed_in": "r²SCAN", "starting_structure": "a calculated one from the Alexandria database"}, "ground_state": {"method": "r²SCAN", "program": "dft", "energy_above_hull_meV_per_atom": 42, "magnetic_order": "antiferromagnetic", "kind_of_order_is_decided_in_this_method": false}, "notes_on_the_results": {"notes": ["The plasma frequency is 2.87 eV in the ab plane and 1.46 along c, with a root mean square of 2.49. On their own k-mesh, these sums have 0.39 states per eV and atom at the Fermi level.", "The resistivity times λ is 22.6 × 10⁻¹⁶ Ω m² in the ab plane and 73.2 along c, with a harmonic mean of 29.4.", "The remaining notes are on the crystal's structure and ground state.", "The magnetic order is undecided, since the lowest states are too close to rank with confidence. DFT often gives a metal weak moments that the real one lacks, so this one's may not be real."]}, "run_times": {"this_property": ["r²SCAN single point with band energies, 34 runs (20 atoms, 242 k-points, spin-polarised): from 55 s (bands at 36 k-points) to 4.5 min (bands at 492 k-points) on 16 vCPUs, summing to 1.9 h.", "BoltzTraP2, band interpolation and Boltzmann transport, 6 runs (20 atoms, 24 bands): from 4 s (36 irreducible k-points) to 93 s (2,880 irreducible k-points) on 4 vCPUs (AMD EPYC), summing to 2.1 min.", "BoltzTraP2, band interpolation and Boltzmann transport (20 atoms, 24 bands, 7,380 irreducible k-points): 4.7 min on 32 vCPUs (AMD EPYC).", "Together these used 34 vCPU-hours."]}}